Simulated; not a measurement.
{"material": "amorphous SiO₂/largely crystalline HfO₂ with an oxide layer of 75% Dy and 25% Zr", "family": "dipole layers between amorphous silica and largely crystalline hafnia", "design": {"dopant": "Dy", "codopant": "Zr", "share": 25}, "added_cations_1e14_per_cm2": {"Dy": 5.44, "Zr": 1.81}, "method": "Learned potentials made this structure. NEP89 quenched the two films, and PET-MAD relaxed them, and then, with every mass set to 25 u, melted the middle of the stack at 5000 K, held it at 3200 K for 4.5 ps, cooled it to 1400 K in 9 ps and then to 100 K, and relaxed it. r²SCAN in our DFT code at 500 eV (PAW, Γ point, dipole correction) then relaxed it for up to 12 steps, towards 0.12 eV/Å. Atoms tagged 0 stayed where the potentials put them, and those tagged 2 moved as one body. The undoped stacks' and crystalline oxides' values were calculated beforehand in our DFT code, with the same PAW files. A threshold shift is the vacuum step of a blank, which is the same stack with a layer of HfO₂, less this stack's. The learned potential is poor for open 4f shells, so it melted Y in place of Dy, and only the DFT relaxation tells the two apart. There Dy is trivalent, with its 4f electrons held in the core, so their levels are left out of the gap.", "check_against_measurements": "This method missed its check: for six elements, differences between mean shifts were 0.32 V off, where 0.25 was allowed and predicting no change gives 0.44. That supports a large change's direction, and not its size. The other quantities are unchecked. Measured with Dy alone, in other stacks: about −0.25 V from a 1 nm cap, of which an unknown share reached the interface (Van Elshocht et al., Journal of Vacuum Science and Technology B 27, 209, 2009). No measured shift was compared for Zr.", "limits": "There is no silicon channel, gate metal or fixed charge, and the layer was put at the interface by hand. The potentials have no explicit long-range electrostatics. PET-MAD's energies favour large dipoles more than r²SCAN's do, so it probably exaggerates differences between layers. The slab's free faces can set its gap. The melt's height is fixed by an assumed volume for each oxide, which the added thickness mostly repeats.", "note": "This is one small glass. Its step scatters from glass to glass by 0.6 to 1.2 V, depending on the layer, so only the mean of many is a prediction. A state's shares are as our DFT code divides it among the atoms, and another division would give other shares.", "caution": "Some of these results are doubtful; see the notes after them.", "zero_of_the_shifts": "The blank only adds HfO₂ to HfO₂, which should shift nothing, yet its vacuum step lies 0.26 ± 0.05 V from that of the stack with no layer, for an unknown cause. So the zero of these shifts is unsure by about that much, and those from the blank were mostly more negative than the measured ones.", "threshold_shift_of_all_cells_V": {"mean": -0.361, "standard_error": 0.074, "cells": 127, "mean_from_the_stack_with_no_layer": -0.1}, "r2SCAN": {"vacuum_step_hafnia_less_silica_eV": -1.18, "slab_gap_eV": 3.876, "highest_filled_state_shares": {"Si": 0.01, "O": 0.94, "Hf": 0.02, "Dy": 0.03, "Zr": 0.0}, "lowest_empty_state_shares": {"Si": 0.0, "O": 0.39, "Hf": 0.48, "Dy": 0.02, "Zr": 0.11}, "threshold_shift_V": -0.364, "largest_force_left_eV_per_angstrom": 0.731, "dopants": {"Dy": {"effective_coordination_number": 5.08, "oxygen_bond_angstrom": 2.242, "share_of_its_oxygens_on_Si": 0.39, "share_of_its_oxygens_on_Hf": 0.57}, "Zr": {"effective_coordination_number": 5.18, "oxygen_bond_angstrom": 2.088, "share_of_its_oxygens_on_Si": 0.45, "share_of_its_oxygens_on_Hf": 0.55}}, "Si_O_Si_bridges": 42, "oxygens_on_one_Si": 12, "O_O_bonds": 0}, "structure_from_the_learned_potentials": {"cell_angstrom": [10.5, 10.5, 29.0], "elements": "Si O Si Si Si O O O O Si O O Si O O O O O Si O O Si O O Si Si O Si O Si O O O O Si O O Si O Si O O O Si Si O Si Si Si O Si O O O Si O O O O O O O O Si O O O O O Si O O Hf O Hf O O O O O O Hf O O O Hf Hf O Hf O O Hf Hf Hf O O Hf O Hf O O Hf Hf Hf O Hf O O O Hf O O Hf Hf Hf O O O O O O Hf O O Hf O O O O O O O O O O Hf O O Hf Hf O O O O Dy O O O O O O Dy Dy O O Dy O O Zr O O Dy Dy O Zr", "tags": "000010011100010000011100110110011101101110000110110000111001101111001000221212122212212122222111211121122122221122122121122111222221111112111111111111111111111111111", "positions_angstrom": [[8.664, 9.329, 6.299], [10.185, 8.838, 6.238], [7.684, 6.596, 6.152], [7.259, 2.282, 8.578], [6.917, 2.093, 11.58], [2.057, 10.131, 6.22], [5.978, 1.662, 7.784], [10.081, 8.377, 10.167], [3.824, 7.366, 12.004], [2.829, 2.397, 9.156], [9.453, 3.037, 5.305], [3.985, 9.291, 7.695], [4.941, 5.082, 6.325], [0.514, 0.306, 10.068], [10.035, 4.465, 7.554], [1.264, 8.725, 8.283], [8.048, 9.364, 7.819], [1.68, 3.224, 8.351], [7.469, 8.053, 8.618], [3.914, 9.771, 12.981], [3.481, 7.303, 9.43], [2.455, 9.957, 13.672], [6.226, 5.941, 5.809], [8.746, 0.332, 5.688], [5.351, 4.406, 9.214], [2.675, 7.45, 10.844], [8.416, 2.32, 7.462], [1.158, 1.165, 11.321], [4.157, 3.309, 9.387], [5.539, 1.998, 6.238], [4.389, 0.881, 5.968], [8.885, 7.105, 12.262], [6.233, 5.602, 13.169], [7.424, 1.629, 10.056], [3.386, 0.126, 7.009], [2.356, 4.358, 12.023], [0.409, 4.744, 10.006], [2.026, 5.938, 6.172], [7.662, 9.451, 14.484], [4.764, 8.783, 11.99], [6.858, 3.823, 8.95], [6.88, 1.986, 5.315], [7.811, 8.13, 5.55], [4.512, 8.522, 8.996], [0.859, 4.606, 8.468], [0.085, 2.189, 11.877], [0.99, 5.024, 11.531], [1.22, 8.806, 6.662], [8.892, 8.339, 11.238], [5.573, 5.324, 10.518], [9.922, 4.499, 5.925], [8.8, 5.603, 5.53], [1.813, 5.718, 7.773], [5.887, 7.891, 8.477], [8.045, 10.465, 13.287], [9.01, 9.636, 12.228], [8.0, 3.18, 12.212], [4.932, 5.23, 7.928], [3.539, 5.602, 5.706], [2.08, 8.954, 10.75], [1.539, 0.304, 12.652], [0.9, 5.006, 5.409], [4.802, 9.302, 10.422], [0.85, 9.266, 9.747], [7.659, 8.031, 10.223], [6.912, 0.715, 12.442], [4.967, 3.49, 6.014], [1.839, 7.519, 5.919], [0.828, 2.874, 14.931], [8.409, 1.913, 5.891], [7.998, 6.759, 7.766], [3.024, 1.074, 8.253], [6.424, 5.303, 22.169], [7.536, 3.553, 21.879], [6.692, 10.458, 18.886], [10.257, 0.051, 21.681], [2.545, 0.398, 17.834], [7.866, 1.804, 23.693], [6.305, 1.716, 19.988], [5.057, 1.8, 23.645], [10.256, 3.546, 21.677], [3.76, 0.05, 23.268], [9.644, 5.626, 17.402], [2.287, 0.05, 21.876], [7.537, 0.055, 21.879], [8.953, 7.668, 17.508], [1.172, 1.8, 22.158], [7.144, 6.634, 18.052], [1.174, 8.8, 22.161], [2.615, 8.801, 23.691], [2.615, 1.803, 23.684], [9.012, 3.55, 23.266], [1.174, 5.299, 22.159], [3.162, 0.243, 19.777], [0.033, 0.774, 17.199], [1.6, 7.527, 17.434], [6.425, 8.804, 22.167], [5.465, 5.465, 15.765], [5.8, 7.033, 19.443], [8.098, 6.856, 15.438], [5.008, 0.053, 21.685], [2.011, 7.21, 19.309], [0.341, 4.709, 16.094], [9.011, 0.053, 23.268], [7.868, 5.302, 23.695], [1.627, 1.662, 16.325], [10.309, 1.801, 23.637], [5.058, 5.302, 23.644], [2.286, 7.05, 21.877], [6.421, 1.804, 22.168], [10.222, 4.798, 12.532], [9.782, 8.87, 16.126], [3.76, 7.05, 23.269], [3.758, 3.55, 23.268], [10.351, 0.045, 19.146], [10.254, 7.049, 21.677], [5.058, 8.8, 23.641], [4.64, 9.978, 18.672], [2.615, 5.3, 23.69], [2.637, 0.279, 15.09], [8.574, 0.707, 18.905], [9.014, 7.051, 23.269], [7.868, 8.807, 23.695], [1.199, 1.556, 19.963], [2.009, 3.466, 19.403], [1.454, 5.334, 19.963], [5.007, 7.051, 21.684], [10.31, 5.299, 23.634], [5.007, 3.551, 21.686], [2.287, 3.552, 21.873], [10.31, 8.796, 23.637], [1.411, 6.595, 11.304], [9.967, 8.605, 18.966], [6.14, 0.619, 16.924], [7.563, 9.14, 17.563], [4.256, 10.498, 16.668], [6.157, 5.18, 20.091], [7.536, 7.054, 21.884], [4.232, 4.166, 16.663], [5.351, 3.394, 19.533], [3.628, 2.192, 19.821], [3.678, 4.343, 18.603], [1.811, 9.105, 20.012], [6.526, 8.784, 20.069], [7.518, 4.978, 16.578], [2.68, 5.306, 15.969], [8.92, 1.103, 14.104], [1.713, 8.559, 14.111], [2.43, 1.898, 10.64], [3.903, 7.138, 18.963], [9.093, 4.028, 15.251], [7.63, 5.365, 11.675], [4.48, 4.58, 12.249], [6.134, 8.391, 12.647], [4.182, 8.564, 15.863], [9.749, 7.835, 14.255], [6.026, 3.626, 17.65], [1.263, 3.37, 17.557], [9.736, 2.996, 13.471], [5.499, 2.791, 11.74], [0.618, 6.374, 15.039], [8.499, 0.156, 16.268], [6.184, 7.395, 14.6], [3.696, 2.249, 16.336], [2.419, 7.315, 15.708]]}, "structure_after_r2SCAN": {"cell_angstrom": [10.5, 10.5, 29.0], "elements": "Si O Si Si Si O O O O Si O O Si O O O O O Si O O Si O O Si Si O Si O Si O O O O Si O O Si O Si O O O Si Si O Si Si Si O Si O O O Si O O O O O O O O Si O O O O O Si O O Hf O Hf O O O O O O Hf O O O Hf Hf O Hf O O Hf Hf Hf O O Hf O Hf O O Hf Hf Hf O Hf O O O Hf O O Hf Hf Hf O O O O O O Hf O O Hf O O O O O O O O O O Hf O O Hf Hf O O O O Dy O O O O O O Dy Dy O O Dy O O Zr O O Dy Dy O Zr", "tags": "000010011100010000011100110110011101101110000110110000111001101111001000221212122212212122222111211121122122221122122121122111222221111112111111111111111111111111111", "positions_angstrom": [[8.664, 9.329, 6.299], [10.185, 8.838, 6.238], [7.684, 6.596, 6.152], [7.259, 2.282, 8.578], [6.966, 2.188, 11.594], [2.057, 10.131, 6.22], [5.978, 1.662, 7.784], [10.14, 8.347, 10.175], [3.97, 7.496, 12.031], [2.867, 2.41, 9.135], [9.453, 3.037, 5.305], [3.985, 9.291, 7.695], [4.941, 5.082, 6.325], [0.54, 0.316, 10.034], [10.035, 4.465, 7.554], [1.264, 8.725, 8.283], [8.048, 9.364, 7.819], [1.68, 3.224, 8.351], [7.469, 8.053, 8.618], [4.137, 10.008, 12.714], [3.496, 7.318, 9.483], [2.714, 10.058, 13.467], [6.226, 5.941, 5.809], [8.746, 0.332, 5.688], [5.342, 4.429, 9.242], [2.761, 7.531, 10.922], [8.416, 2.32, 7.462], [1.233, 1.185, 11.252], [4.209, 3.276, 9.338], [5.539, 1.998, 6.238], [4.389, 0.881, 5.968], [8.902, 7.178, 12.271], [6.42, 5.724, 13.121], [7.406, 1.651, 10.067], [3.386, 0.126, 7.009], [2.489, 4.411, 11.757], [0.439, 4.921, 9.98], [2.026, 5.938, 6.172], [7.898, 9.542, 14.416], [4.966, 8.878, 11.903], [6.854, 3.831, 8.96], [6.88, 1.986, 5.315], [7.811, 8.13, 5.55], [4.512, 8.522, 8.996], [0.859, 4.606, 8.468], [0.219, 2.314, 11.709], [1.093, 5.119, 11.478], [1.22, 8.806, 6.662], [8.906, 8.373, 11.204], [5.543, 5.339, 10.557], [9.922, 4.499, 5.925], [8.8, 5.603, 5.53], [1.813, 5.718, 7.773], [5.887, 7.891, 8.477], [8.16, 10.526, 13.18], [9.03, 9.761, 12.018], [8.127, 3.257, 12.124], [4.932, 5.23, 7.928], [3.539, 5.602, 5.706], [2.134, 9.015, 10.742], [1.59, 0.35, 12.613], [0.9, 5.006, 5.409], [4.905, 9.361, 10.336], [0.88, 9.272, 9.745], [7.704, 7.964, 10.199], [6.956, 0.837, 12.494], [4.967, 3.49, 6.014], [1.839, 7.519, 5.919], [1.186, 2.886, 14.663], [8.409, 1.913, 5.891], [7.998, 6.759, 7.766], [3.024, 1.074, 8.253], [7.164, 5.45, 21.812], [8.276, 3.7, 21.521], [7.383, 10.589, 18.616], [10.997, 0.197, 21.324], [3.174, 0.515, 17.517], [8.606, 1.95, 23.335], [7.037, 1.889, 19.648], [5.797, 1.947, 23.287], [10.996, 3.692, 21.319], [4.5, 0.197, 22.91], [10.214, 5.669, 17.213], [3.028, 0.196, 21.518], [8.277, 0.202, 21.522], [9.543, 7.734, 17.095], [1.912, 1.947, 21.8], [7.719, 6.86, 17.786], [1.914, 8.947, 21.803], [3.355, 8.948, 23.333], [3.355, 1.95, 23.326], [9.752, 3.697, 22.908], [1.914, 5.446, 21.801], [3.838, 0.369, 19.429], [0.657, 0.876, 16.893], [2.384, 6.968, 16.928], [7.165, 8.951, 21.81], [6.188, 5.666, 15.778], [6.256, 7.206, 19.144], [8.768, 6.888, 15.237], [5.748, 0.2, 21.327], [2.344, 7.354, 18.87], [0.738, 4.718, 15.82], [9.751, 0.199, 22.91], [8.608, 5.448, 23.337], [2.216, 1.784, 15.986], [11.049, 1.948, 23.28], [5.798, 5.448, 23.286], [3.026, 7.197, 21.519], [7.161, 1.95, 21.81], [10.36, 4.9, 12.513], [10.345, 8.94, 15.683], [4.5, 7.196, 22.911], [4.498, 3.697, 22.91], [11.158, 0.089, 18.779], [10.995, 7.196, 21.32], [5.798, 8.947, 23.283], [5.312, 10.121, 18.33], [3.355, 5.447, 23.332], [3.041, 0.326, 14.858], [9.335, 0.648, 18.741], [9.754, 7.197, 22.911], [8.608, 8.953, 23.337], [1.881, 1.705, 19.58], [2.672, 3.634, 19.039], [2.083, 5.459, 19.617], [5.747, 7.197, 21.326], [11.05, 5.445, 23.276], [5.747, 3.697, 21.328], [3.027, 3.699, 21.515], [11.05, 8.942, 23.279], [1.485, 6.725, 11.478], [10.992, 8.485, 18.422], [6.808, 0.71, 16.648], [8.295, 9.276, 17.332], [4.906, 10.608, 16.349], [6.758, 5.326, 19.711], [8.276, 7.201, 21.527], [4.882, 4.238, 16.277], [5.991, 3.521, 19.186], [4.295, 2.343, 19.45], [4.316, 4.512, 18.177], [2.439, 9.298, 19.665], [7.13, 8.917, 19.738], [8.077, 5.048, 16.576], [3.79, 5.264, 14.763], [9.136, 1.166, 13.88], [2.137, 8.584, 13.866], [2.544, 1.855, 10.612], [4.364, 7.426, 18.746], [9.478, 4.011, 15.182], [7.66, 5.425, 11.533], [4.528, 4.705, 12.469], [6.349, 8.515, 12.536], [4.762, 8.634, 15.513], [10.4, 7.704, 13.917], [6.615, 3.547, 17.289], [2.012, 3.587, 17.14], [9.902, 3.054, 13.336], [5.596, 2.962, 11.839], [1.231, 6.234, 14.691], [9.117, 0.25, 15.977], [6.757, 7.488, 14.485], [4.346, 2.269, 15.942], [3.146, 7.216, 15.156]]}, "notes_on_the_results": {"known_limit": "Where our DFT code holds a lanthanide's 4f shell in the core, it uses pslibrary's PAW files with an added f projector. That projector was set by agreement with VASP, so a repeat in VASP isn't wholly independent. "}, "run_times": ["melt and quench of 2 cells with the learned potential PET-MAD, 64 runs (165 atoms): 3,005 to 5,240 s each on 4 vCPUs (AMD EPYC).", "r²SCAN relaxation in our DFT code, 128 runs (165 atoms): 149 to 958 s each on 16 vCPUs (AMD EPYC, Intel Xeon).", "HSE06 single point in our DFT code, 4 runs (165 atoms): 611 to 1,019 s each on 16 vCPUs (AMD EPYC, Intel Xeon)."]}